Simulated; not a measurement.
{"series": "Exchange of hydroxide, oxide or water for H₂O₂, to give W(VI) with 1 × peroxide, at a net charge of q", "what_changes": "the net charge q, by protons", "about": "These values are gathered from the members' own records, and the series may have further members that aren't given here. A pair of members is compared in the methods that have both. The methods disagree on it if two put it in opposite orders, each by more than any stated margin, and it's otherwise too close to tell if one is within that margin. Signs are counted likewise. A percentage is null where the mean size is within the margin. Agreement between methods doesn't show that they're right.", "quantities": [{"quantity": "log₁₀ K of exchange, with 12 outer waters", "methods_and_checks": ["Single points in def2-TZVPD and SMD water, with any CCSD(T) in a local approximation (DLPNO) and near its basis limit, on B3LYP-D4's structures and vibrations of the lowest forms that a learned potential proposed, at 25 °C. Any CCSD(T) has ωB97M-V's outer waters. All methods share their arrangements, which scatter by about 6 kJ/mol a solute, so small differences between members may be chance. We found too few measured constants of this sort to check it. As a rough guide, this is the check of our binding constants. Against 553 binding constants that were measured, or follow from measured constants, ωB97M-V's values with 12 outer waters were 2.5 powers of ten off on average (50% of their mean size), with a mean error of +1.8.", "The local approximation can err more for a metal's oxo ions than for other species. On seven such reactions it was within 0.04 eV of canonical CCSD(T) for four, and off by 1.0, 2.2 and 2.3 powers of ten for the rest, the last being for HMnO₄'s pKa with no outer waters, which it puts at −2.0 against the canonical −4.3 (about 50% off)."], "members": [{"member": "q = 0", "note": "[WO₂(OH)₂(H₂O)₂] + H₂O₂ ⇌ [WO(O₂)(OH)₂(H₂O)₂] + H₂O.", "ωB97M-V": 3.6, "PBE0-D3(BJ)": 2.8, "r²SCAN-D4": 4.3, "CCSD(T)": 3.7}, {"member": "q = −1", "note": "[WO₃(OH)]⁻ + H₂O₂ ⇌ [WO₂(O₂)(OH)]⁻ + H₂O.", "ωB97M-V": 3.1, "PBE0-D3(BJ)": 3.0, "r²SCAN-D4": 4.0, "CCSD(T)": 3.7}, {"member": "q = −2", "note": "[WO₄]²⁻ + H₂O₂ ⇌ [WO₃(O₂)]²⁻ + H₂O.", "ωB97M-V": 1.6, "PBE0-D3(BJ)": 1.0, "r²SCAN-D4": 1.8, "CCSD(T)": 2.9}], "agreement": {"margin": 0.5, "all methods": {"on_each_member's_sign": {"agree": 3, "disagree": 0}, "on_each_pair's_order": {"agree": 2, "disagree": 0, "too_close_to_tell": 1}}, "PBE0-D3(BJ) against ωB97M-V": {"on_each_member's_sign": {"agree": 3, "disagree": 0}, "on_each_pair's_order": {"agree": 2, "disagree": 0, "too_close_to_tell": 1}, "mean_difference": -0.5, "mean_absolute_difference_as_percent_of_the_mean_size": 18.1, "mean_absolute_difference_in_changes_between_members_as_percent_of_their_mean_size": 35.0}, "r²SCAN-D4 against ωB97M-V": {"on_each_member's_sign": {"agree": 3, "disagree": 0}, "on_each_pair's_order": {"agree": 2, "disagree": 0, "too_close_to_tell": 1}, "mean_difference": 0.6, "mean_absolute_difference_as_percent_of_the_mean_size": 21.7, "mean_absolute_difference_in_changes_between_members_as_percent_of_their_mean_size": 35.0}, "CCSD(T) against ωB97M-V": {"on_each_member's_sign": {"agree": 3, "disagree": 0}, "on_each_pair's_order": {"agree": 2, "disagree": 0, "too_close_to_tell": 1}, "mean_difference": 0.667, "mean_absolute_difference_as_percent_of_the_mean_size": 24.1, "mean_absolute_difference_in_changes_between_members_as_percent_of_their_mean_size": 60.0}}}, {"quantity": "log₁₀ K of exchange, with no outer waters", "methods_and_checks": ["Single points in def2-TZVPD and SMD water, with any CCSD(T) in a local approximation (DLPNO) and near its basis limit, on B3LYP-D4's structures and vibrations of the lowest forms that a learned potential proposed, at 25 °C. Each species' form was chosen by ωB97M-V, allowing for outer waters, and so needn't be its lowest without them, or in another method. We found too few measured constants of this sort to check it. As a rough guide, this is the check of our binding constants. Against 553 binding constants that were measured, or follow from measured constants, ωB97M-V's values with no outer waters were 9.3 powers of ten off on average (185% of their mean size), with a mean error of +9.3.", "The local approximation can err more for a metal's oxo ions than for other species. On seven such reactions it was within 0.04 eV of canonical CCSD(T) for four, and off by 1.0, 2.2 and 2.3 powers of ten for the rest, the last being for HMnO₄'s pKa with no outer waters, which it puts at −2.0 against the canonical −4.3 (about 50% off)."], "members": [{"member": "q = 0", "note": "[WO₂(OH)₂(H₂O)₂] + H₂O₂ ⇌ [WO(O₂)(OH)₂(H₂O)₂] + H₂O.", "ωB97M-V": 2.6, "PBE0-D3(BJ)": 2.0, "r²SCAN-D4": 4.2, "LC-ωPBE-D3(BJ)": 2.0, "CCSD(T)": 2.7}, {"member": "q = −1", "note": "[WO₃(OH)]⁻ + H₂O₂ ⇌ [WO₂(O₂)(OH)]⁻ + H₂O.", "ωB97M-V": 4.5, "PBE0-D3(BJ)": 4.3, "r²SCAN-D4": 6.0, "LC-ωPBE-D3(BJ)": 4.3, "CCSD(T)": 5.2}, {"member": "q = −2", "note": "[WO₄]²⁻ + H₂O₂ ⇌ [WO₃(O₂)]²⁻ + H₂O.", "ωB97M-V": 2.8, "PBE0-D3(BJ)": 2.6, "r²SCAN-D4": 4.3, "LC-ωPBE-D3(BJ)": 2.4, "CCSD(T)": 4.1}], "agreement": {"margin": 0.5, "all methods": {"on_each_member's_sign": {"agree": 3, "disagree": 0}, "on_each_pair's_order": {"agree": 2, "disagree": 0, "too_close_to_tell": 1}}, "PBE0-D3(BJ) against ωB97M-V": {"on_each_member's_sign": {"agree": 3, "disagree": 0}, "on_each_pair's_order": {"agree": 2, "disagree": 0, "too_close_to_tell": 1}, "mean_difference": -0.333, "mean_absolute_difference_as_percent_of_the_mean_size": 10.1, "mean_absolute_difference_in_changes_between_members_as_percent_of_their_mean_size": 21.1}, "r²SCAN-D4 against ωB97M-V": {"on_each_member's_sign": {"agree": 3, "disagree": 0}, "on_each_pair's_order": {"agree": 2, "disagree": 0, "too_close_to_tell": 1}, "mean_difference": 1.53, "mean_absolute_difference_as_percent_of_the_mean_size": 46.5, "mean_absolute_difference_in_changes_between_members_as_percent_of_their_mean_size": 5.3}, "LC-ωPBE-D3(BJ) against ωB97M-V": {"on_each_member's_sign": {"agree": 3, "disagree": 0}, "on_each_pair's_order": {"agree": 2, "disagree": 0, "too_close_to_tell": 1}, "mean_difference": -0.4, "mean_absolute_difference_as_percent_of_the_mean_size": 12.1, "mean_absolute_difference_in_changes_between_members_as_percent_of_their_mean_size": 21.1}, "CCSD(T) against ωB97M-V": {"on_each_member's_sign": {"agree": 3, "disagree": 0}, "on_each_pair's_order": {"agree": 2, "disagree": 0, "too_close_to_tell": 1}, "mean_difference": 0.7, "mean_absolute_difference_as_percent_of_the_mean_size": 21.2, "mean_absolute_difference_in_changes_between_members_as_percent_of_their_mean_size": 63.2}}}, {"quantity": "the product's shortest bond from the centre to that ligand, in Å", "methods_and_checks": ["B3LYP-D4 in C-PCM water, with no outer waters. Each species' form was chosen by ωB97M-V, allowing for outer waters, and so needn't be its lowest without them, or in another method."], "members": [{"member": "q = 0", "note": "In [WO(O₂)(OH)₂(H₂O)₂].", "B3LYP-D4": 1.948}, {"member": "q = −1", "note": "In [WO₂(O₂)(OH)]⁻.", "B3LYP-D4": 1.942}, {"member": "q = −2", "note": "In [WO₃(O₂)]²⁻.", "B3LYP-D4": 1.991}]}]}